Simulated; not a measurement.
{"fragment": "CH2CHCHC", "formula": "C4H4", "face": "TiSi(210)", "about": "Part of a network of reactions for the thermal atomic layer deposition of TiSi on itself. The slab was cut from the crystal at rev-vdW-DF2's lattice (a = 6.520, b = 3.632, c = 4.994 Å), and is 8.2 Å thick, with its lowest 56% of atoms held and Si outermost. In rev-vdW-DF2 it had the lowest surface energy of 38 endings of 9 low-index faces that aren't polar, each in its smallest cell, at chemical potentials midway between those of the film's equilibria with its two neighbouring solids. In rev-vdW-DF2's tests of this slab with Cl, CO and an adatom, a finer k-mesh than the energies' moved an energy of adsorption by up to 0.005 eV (0.3%), a wider cell (where the site was the same) by 0.006 eV (0.4%), and more held layers by 0.03 eV (1.6%), where the percentages are of those energies' mean size.", "method": "Plane-wave PAW DFT. rev-vdW-DF2 made the structures and vibrations, from starts that learned potentials proposed, and r²SCAN+rVV10, optB88-vdW and RPBE are single points on those structures. optB88-vdW is close kin to rev-vdW-DF2, so their agreement shows little, and RPBE has no dispersion, so it binds large fragments too weakly. A star marks what is adsorbed. Each fragment is alone in its cell on a clean face, where a film that grows is crowded and rough. Energies are electronic, with no zero-point energy unless they say so. The slab is Ti32Si32, with its lowest 36 atoms held, in a cell of 0.97 nm² by 25 Å, with a dipole correction. Its k-mesh is 2×2 shifted for structures and 3×3 shifted for energies, which are extrapolated from a Gaussian smearing of 0.2 eV. Each energy had a search for lower electronic states. rev-vdW-DF2's also tested for a magnet, and the other methods have spin only where it found one. Free molecules and solids were relaxed in rev-vdW-DF2 too, in cells and meshes of their own, and each method has one cutoff for them and the slab. Atoms count as bonded within 1.22 times the sum of their covalent radii plus 0.1 Å, and hollows of different stacking aren't told apart. Wavenumbers are with the slab held still, so by the reduced mass the stretch of a bond to one of its atoms is too low, by up to about half where that atom is much the lighter.", "search": "The learned potential PET-MAD relaxed 112 starts, which were made by docking it at random sites. It then tried 64 changes to the lowest. Another learned potential relaxed 144 more starts. DFT relaxed 5 of the proposed structures.", "known_errors": ["Against 9 binding energies of H, O and small molecules on Ru, Rh and Ir, derived from measurements, the mean absolute error was 0.33 eV (29% of the mean size) in rev-vdW-DF2, 0.49 (43%) in r²SCAN+rVV10, 0.33 (29%) in optB88-vdW and 0.29 (25%) in RPBE. In rev-vdW-DF2, all of them were too strong. RPBE's error is mostly that of NH₃ and two alkanes, which it binds too weakly or not at all. In rev-vdW-DF2, 7 differences between them of over 0.2 eV (0.61 on average) were 25% off, and 100% had the right sign. So rev-vdW-DF2 missed our pass mark (0.2 eV and 25%, with differences under 50% off and 85% right in sign). Trends between faces are barely tested. No measured case had a halogen, a precursor or a large ligand, or was on Mo or a compound.", "A random 75 early fragments were searched again, about three times as hard and from another seed. In rev-vdW-DF2 that found a state over 0.1 eV lower (3% of a mean formation energy) in 6 of them, by at most 0.8 eV. The larger ones among them had had about 50 to 65 starts on PET-MAD, where later ones have 112."], "first_starts_that_became_something_else_on_PET-MAD": {"cyclo[CCH2CHCH]*": 1, "cyclo[CCH(CH2)CH]*": 1}, "formation_energy_eV": {"reaction": "4 CH4(g) → CH2CHCHC* + 6 H2(g)", "rev-vdW-DF2": 4.09, "r²SCAN+rVV10": 4.69, "optB88-vdW": 4.05, "RPBE": 5.5, "range": "1.45 eV, 32% of their mean size (0.64 eV without RPBE)", "signs": "agree"}, "in_rev-vdW-DF2": {"bonded": "C to 1 Si and 2 Ti; C to 1 Ti (×3)", "bonds_to_the_slab_Å": {"C1–Si(s)": [1.91], "C1–Ti(s)": [2.07, 2.22], "C2–Ti(s)": [2.37], "C4–Ti(s)": [2.66], "C6–Ti(s)": [2.36]}, "own_bonds_Å": {"C1–C2": 1.42, "C2–H3": 1.1, "C2–C4": 1.45, "C4–H5": 1.1, "C4–C6": 1.4, "C6–H7": 1.09, "C6–H8": 1.09}, "bader_charge_e": -1.66, "bader_charges_e": {"C1": -1.27, "C2": -0.13, "H3": 0.04, "C4": -0.12, "H5": 0.03, "C6": -0.26, "H7": 0.03, "H8": 0.03}, "work_function_eV": {"clean": 4.59, "with_it": 4.47}, "d_band_centre_of_the_bonded_atoms_when_clean_eV": 1.03, "largest_move_of_a_slab_atom_Å": 0.29, "wavenumbers_cm-1": "125 210 213 275 346 412 444 482 604 620 741 803 904 916 1121 1187 1221 1282 1383 1463 2990 2999 3021 3103", "poses_and_their_eV_above_it_on_the_structures_mesh": [["C to 1 Si and 2 Ti; C to 1 Ti (×3)", 0.0], ["C to 1 Si and 2 Ti; C to 1 Ti (×3)", 0.03], ["C to 1 Si and 2 Ti; C to 1 Ti (×2)", 0.11], ["C to 1 Si and 2 Ti; C to 1 Ti; C to 2 Ti; C to 1 Si and 1 Ti", 0.12], ["C to 1 Si and 2 Ti; C to 1 Ti (×2); C to 1 Si and 1 Ti; H to 1 Ti", 0.2]], "structure_Å": "C1 0.00 0.00 0.88; C2 0.01 1.24 1.57; H3 -0.90 1.57 2.09; C4 1.20 2.05 1.75; H5 2.14 1.49 1.69; C6 1.32 3.40 2.14; H7 2.27 3.71 2.57; H8 0.44 3.96 2.46; Ti(s) -0.19 1.47 -0.77; Ti(s) -0.81 -1.52 -0.27; Si(s) 1.60 -0.63 0.04; Ti(s) 1.72 3.84 -0.15"}, "run_times": ["a search for a fragment's poses with the learned potential PET-MAD (72 atoms): 402 s on 16 vCPUs (AMD EPYC).", "relaxations with a learned potential, and not DFT (72 atoms): 21 s on one shared H100.", "rev-vdW-DF2 relaxation of a slab, 6 runs (64 to 72 atoms): 52 to 91 s each on 16 vCPUs (AMD EPYC, Intel Xeon).", "rev-vdW-DF2 single point on a slab, with a search for lower electronic states, 3 runs (64 to 72 atoms): 60 to 236 s each on 16 vCPUs (AMD EPYC, Intel Xeon).", "r²SCAN+rVV10 single point on a slab, with a search for lower electronic states, 2 runs (64 to 72 atoms): 121 to 346 s each on 16 vCPUs (AMD EPYC, Intel Xeon).", "optB88-vdW single point on a slab, with a search for lower electronic states, 2 runs (64 to 72 atoms): 50 to 72 s each on 16 vCPUs (AMD EPYC, Intel Xeon).", "RPBE single point on a slab, with a search for lower electronic states, 2 runs (64 to 72 atoms): 32 to 39 s each on 16 vCPUs (Intel Xeon).", "rev-vdW-DF2 force constants of an adsorbate by finite differences in the DFT code, 2 runs (72 atoms): 315 to 410 s each on 16 vCPUs (Intel Xeon)."]}